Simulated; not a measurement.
{"formula": "AuIrSe2", "space_group": "R-3m", "property": "Seebeck coefficient against doping and temperature", "of": {"carriers": "holes"}, "method": {"name": "Boltzmann equation at a constant relaxation time, on r²SCAN's bands with spin–orbit coupling", "program": "The DFT code and BoltzTraP2 26.3.1", "known_error": "In our tests on 18 doped crystals with gaps under 1 eV in r²SCAN, it missed 76 measured coefficients by 24 μV/K in the median, and nine in ten by under 100."}, "notes": ["BoltzTraP2 interpolated the bands from 454 k-points that symmetry leaves distinct, and misses further points near the edges by about 1 meV.", "Each mass is that of one parabolic band with as many holes and the same conductivity or Seebeck coefficient. Those are of the holes alone, and count the undoped crystal's own among them.", "The values without an axis are for grains of all orientations side by side.", "While one sign of carrier conducts, the coefficient depends on how the relaxation time changes with energy, and not on its length. The second set of values has scattering in proportion to the density of states, which in doped crystals missed measurements by more, nearly always falling short, and sometimes had the wrong sign.", "The highest power factor is sought among the dopings of 10¹⁷ to 10²¹ per cm³ that give the coefficient the carriers' own sign, and leave the Fermi level within 0.5 eV of the gap.", "Doping only moves the Fermi level in the static crystal's bands, which is crude at 10²¹ per cm³. Phonon drag and polarons are left out, and whether the crystal can be so doped or so heated isn't calculated."], "caution": "Some of these results are doubtful; see the notes after them.", "structure": {"cell": {"a": 3.751, "c": 21.899}, "sites": [["Au", "3a", 0, 0, 0], ["Ir", "3b", 0, 0, 0.5], ["Se", "6c", 0, 0, 0.1107]], "relaxed_in": "r²SCAN", "starting_structure": "a calculated one from the Alexandria database"}, "values": {"net_doping_per_cm3": [1e+18, 1e+19, 1e+20, 1e+21], "seebeck_coefficient_microvolt_per_K": {"300 K": [627, 429, 231, 59], "600 K": [644, 492, 294, 107], "900 K": [-180, 387, 334, 146]}, "seebeck_coefficient_with_scattering_by_density_of_states_microvolt_per_K": {"300 K": [617, 419, 222, 51], "600 K": [550, 478, 281, 88], "900 K": [-351, 222, 307, 113]}, "seebeck_coefficient_by_axis_microvolt_per_K": {"a": {"300 K": [628, 430, 232, 63], "600 K": [635, 497, 300, 118], "900 K": [-241, 366, 346, 163]}, "c": {"300 K": [626, 428, 230, 55], "600 K": [651, 488, 290, 98], "900 K": [-107, 406, 323, 129]}}, "conductivity_over_relaxation_time_1e18_per_ohm_m_s": {"300 K": [0.027, 0.27, 2.7, 25], "600 K": [0.027, 0.26, 2.5, 24], "900 K": [0.19, 0.29, 2.4, 23]}, "conductivity_over_relaxation_time_by_axis_1e18_per_ohm_m_s": {"a": {"300 K": [0.018, 0.18, 1.8, 17], "600 K": [0.018, 0.17, 1.7, 17], "900 K": [0.16, 0.21, 1.7, 17]}, "c": {"300 K": [0.046, 0.46, 4.5, 41], "600 K": [0.044, 0.43, 4.2, 39], "900 K": [0.26, 0.45, 3.9, 35]}}, "undoped_seebeck_coefficient_microvolt_per_K": {"600 K": -382, "900 K": -282}, "undoped_seebeck_coefficient_with_scattering_by_density_of_states_microvolt_per_K": {"600 K": -591, "900 K": -399}, "undoped_seebeck_coefficient_by_axis_microvolt_per_K": {"a": {"600 K": -462, "900 K": -332}, "c": {"600 K": -284, "900 K": -219}}, "undoped_conductivity_over_relaxation_time_1e18_per_ohm_m_s": {"600 K": 0.01, "900 K": 0.21}, "undoped_conductivity_over_relaxation_time_by_axis_1e18_per_ohm_m_s": {"a": {"600 K": 0.0082, "900 K": 0.17}, "c": {"600 K": 0.013, "900 K": 0.28}}, "undoped_carriers_of_each_sign_per_cm3": {"600 K": 9.7e+16, "900 K": 2.2e+18}, "fermi_level_below_the_valence_band_top_eV": {"300 K": [-0.14, -0.08, -0.01, 0.12], "600 K": [-0.31, -0.19, -0.07, 0.11], "900 K": [-0.42, -0.32, -0.14, 0.09]}, "conductivity_mass_in_electron_masses": {"300 K": [1.0, 1.0, 1.1, 1.1], "600 K": [1.1, 1.1, 1.1, 1.2], "900 K": [1.2, 1.2, 1.2, 1.2]}, "seebeck_mass_in_electron_masses": {"300 K": [2.8, 2.8, 2.7, 2.0], "600 K": [2.3, 2.3, 2.3, 2.0], "900 K": [2.1, 2.1, 2.1, 2.0]}, "highest_power_factor_over_relaxation_time_1e10_W_per_m_K2_s": {"300 K": 16, "600 K": 32, "900 K": 49}, "doping_at_that_power_factor_per_cm3": {"300 K": 2e+20, "600 K": 5e+20, "900 K": 8e+20}, "seebeck_coefficient_at_that_power_factor_microvolt_per_K": {"300 K": 170, "600 K": 166, "900 K": 163}, "gap_of_these_bands_eV": 0.79}, "ground_state": {"method": "r²SCAN", "program": "dft", "energy_above_hull_meV_per_atom": 36, "magnetic_order": "none"}, "notes_on_the_results": {"notes": ["The undoped crystal's own electrons and holes change the coefficient by 10 μV/K or more up to 10¹⁸ per cm³ at 600 K and up to 10¹⁹ at 900 K, and the second set's often at heavier doping and lower temperature too. Those values, of which some even have their sign reversed, hang on the gap, and on giving electrons and holes the same relaxation time. r²SCAN usually makes a gap too narrow. HSE06 gives these bands a gap of 1.40 eV.", "The bands have a gap of 0.79 eV, against a gap of 0.86 eV without spin–orbit coupling.", "Within 0.3 eV of their top, the valence bands have maxima at a point near k = (0, 0.13, 1.44) (one valley). Here k is in the reciprocal axes of the conventional cell. Valleys with a barrier of under 15 meV between them count as one.", "The undoped values hang on the gap, and the coefficient above all on the assumption that electrons and holes have the same relaxation time. At 600 K they hold only for a perfect crystal, since a real one's defects can outnumber so few carriers. At 300 K the gap is too wide for the sums to give them.", "The remaining notes are on the crystal's structure and ground state.", "At its size, the gap in r²SCAN is typically 20 to 40% too narrow, by our tests, and can be under half the real one."]}, "run_times": {"this_property": ["r²SCAN+SOC single point with band energies (4 atoms, 256 k-points, bands at 50 k-points): 13 s on 4 vCPUs (Intel Xeon).", "r²SCAN+SOC single point with band energies, 2 runs (4 atoms, 256 k-points): 8 s (bands at 184 k-points) and 21 s (bands at 260 k-points) on 16 vCPUs.", "BoltzTraP2, band interpolation and Boltzmann transport (4 atoms, 4 bands, 454 irreducible k-points): 5 s on 4 vCPUs (AMD EPYC).", "BoltzTraP2, band interpolation and search for valleys (4 atoms, 4 bands, 454 irreducible k-points): 3 s on 4 vCPUs (AMD EPYC).", "Together these used 9.1 vCPU-minutes."]}}